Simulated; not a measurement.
{"material": "amorphous SiO₂/largely crystalline HfO₂ with an oxide layer of 50% Mo and 50% Tm", "family": "dipole layers between amorphous silica and largely crystalline hafnia", "design": {"dopant": "Mo", "codopant": "Tm", "share": 50}, "added_cations_1e14_per_cm2": {"Mo": 3.63, "Tm": 3.63}, "method": "Learned potentials made this structure. NEP89 quenched the two films, and PET-MAD relaxed them, and then, with every mass set to 25 u, melted the middle of the stack at 5000 K, held it at 3200 K for 4.5 ps, cooled it to 1400 K in 9 ps and then to 100 K, and relaxed it. r²SCAN in our DFT code at 500 eV (PAW, Γ point, dipole correction) then relaxed it for up to 12 steps, towards 0.12 eV/Å. Atoms tagged 0 stayed where the potentials put them, and those tagged 2 moved as one body. The undoped stacks' and crystalline oxides' values were calculated beforehand in our DFT code, with the same PAW files. A threshold shift is the vacuum step of a blank, which is the same stack with a layer of HfO₂, less this stack's. The learned potential is poor for open 4f shells, so it melted Lu in place of Tm, and only the DFT relaxation tells the two apart. There Tm is trivalent, with its 4f electrons held in the core, so their levels are left out of the gap.", "check_against_measurements": "This method missed its check: for six elements, differences between mean shifts were 0.32 V off, where 0.25 was allowed and predicting no change gives 0.44. That supports a large change's direction, and not its size. The other quantities are unchecked. No measured shift was compared for Mo. No measured shift was compared for Tm.", "limits": "There is no silicon channel, gate metal or fixed charge, and the layer was put at the interface by hand. The potentials have no explicit long-range electrostatics. PET-MAD's energies favour large dipoles more than r²SCAN's do, so it probably exaggerates differences between layers. The slab's free faces can set its gap. The melt's height is fixed by an assumed volume for each oxide, which the added thickness mostly repeats.", "note": "This is one small glass. Its step scatters from glass to glass by 0.6 to 1.2 V, depending on the layer, so only the mean of many is a prediction. A state's shares are as our DFT code divides it among the atoms, and another division would give other shares.", "caution": "Some of these results are doubtful; see the notes after them.", "zero_of_the_shifts": "The blank only adds HfO₂ to HfO₂, which should shift nothing, yet its vacuum step lies 0.26 ± 0.05 V from that of the stack with no layer, for an unknown cause. So the zero of these shifts is unsure by about that much, and those from the blank were mostly more negative than the measured ones. This layer's mean shift is negative from the blank and positive from the stack with no layer, so the calculation doesn't show which way it moves a threshold.", "threshold_shift_of_all_cells_V": {"mean": -0.023, "standard_error": 0.073, "cells": 126, "mean_from_the_stack_with_no_layer": 0.239}, "r2SCAN": {"vacuum_step_hafnia_less_silica_eV": -1.521, "slab_gap_eV": 2.235, "highest_filled_state_shares": {"O": 0.94, "Si": 0.03, "Hf": 0.02, "Tm": 0.01, "Mo": 0.0}, "lowest_empty_state_shares": {"O": 0.4, "Si": 0.0, "Hf": 0.02, "Tm": 0.01, "Mo": 0.57}, "threshold_shift_V": -0.168, "largest_force_left_eV_per_angstrom": 0.146, "dopants": {"Mo": {"effective_coordination_number": 4.02, "oxygen_bond_angstrom": 1.794, "share_of_its_oxygens_on_Si": 0.17, "share_of_its_oxygens_on_Hf": 0.39}, "Tm": {"effective_coordination_number": 5.12, "oxygen_bond_angstrom": 2.212, "share_of_its_oxygens_on_Si": 0.47, "share_of_its_oxygens_on_Hf": 0.26}}, "Si_O_Si_bridges": 42, "oxygens_on_one_Si": 12, "O_O_bonds": 0}, "structure_from_the_learned_potentials": {"cell_angstrom": [10.5, 10.5, 30.0], "elements": "O O O O O O O O O Si O O Si Si O Si Si Si O O O O O O O Si O O O O O Si O O O O O O O O O O Si Si Si O Si O O O Si O O O Si Si O O Si Si Si O Si O Si Si O O Si O Si Si O Hf O O O O O O O Hf Hf O O O Hf Hf O Hf O O O Hf Hf O Hf O O O Hf O O O O O O Hf O O O O Hf O O Hf O Hf Hf O O O O Hf O Hf O O O O O Hf O Hf Hf O Hf Hf O Hf O Hf O O O O O Tm O Mo O O O O O O O O O Tm Mo Mo O Tm Tm O O Mo O O", "tags": "10010001001010111010110111011000110111100011001000000010111011111011000022212112122111212112221111111212121121222111112212211211122222122122212211111111111111111111111111", "positions_angstrom": [[4.275, 3.01, 9.098], [7.977, 2.748, 6.951], [0.426, 9.484, 7.533], [5.572, 10.387, 10.602], [2.584, 2.646, 5.823], [4.185, 0.449, 6.284], [9.515, 9.741, 5.346], [1.64, 5.946, 9.956], [2.039, 4.202, 7.849], [7.746, 1.691, 8.146], [1.908, 4.617, 12.132], [6.371, 1.012, 7.689], [2.874, 2.085, 9.246], [0.568, 9.525, 5.906], [6.912, 3.606, 12.57], [5.072, 4.436, 9.474], [3.974, 8.169, 12.006], [9.56, 9.828, 8.321], [7.068, 8.387, 9.838], [1.297, 8.131, 5.409], [8.67, 6.332, 10.044], [3.235, 0.869, 10.215], [8.597, 4.931, 5.709], [1.992, 2.104, 12.556], [7.503, 2.061, 9.708], [5.454, 7.073, 14.433], [0.085, 3.268, 6.321], [8.557, 7.834, 11.956], [4.628, 8.005, 10.515], [8.351, 9.051, 7.565], [9.152, 0.88, 8.151], [5.559, 10.349, 6.942], [2.427, 6.287, 17.24], [4.842, 1.478, 12.365], [2.138, 6.81, 7.585], [1.711, 2.895, 10.068], [9.564, 9.043, 9.768], [5.803, 5.742, 13.536], [0.409, 6.858, 12.202], [9.245, 4.48, 8.293], [2.243, 1.184, 7.975], [7.773, 6.522, 7.66], [4.186, 0.401, 11.394], [9.612, 7.32, 13.05], [9.147, 3.828, 6.785], [1.614, 5.299, 5.526], [5.503, 4.409, 12.679], [8.038, 7.598, 5.324], [1.598, 0.23, 5.573], [6.657, 4.666, 8.92], [1.607, 3.85, 6.331], [4.051, 5.562, 8.843], [10.165, 6.702, 6.689], [6.602, 9.758, 5.802], [3.66, 7.29, 17.03], [1.216, 6.734, 6.25], [2.926, 6.977, 12.109], [6.781, 7.718, 15.036], [5.611, 9.007, 9.704], [2.69, 1.112, 6.406], [8.505, 7.935, 10.359], [3.382, 9.673, 12.07], [1.229, 3.233, 11.578], [10.491, 0.056, 12.279], [1.698, 6.114, 11.57], [8.066, 5.465, 8.841], [5.036, 4.59, 11.115], [10.173, 3.386, 11.826], [8.619, 6.443, 6.287], [5.19, 9.317, 8.174], [2.451, 5.576, 8.597], [8.099, 9.102, 5.953], [5.842, 3.876, 22.859], [4.373, 7.377, 24.246], [3.077, 2.13, 24.622], [4.602, 5.684, 20.704], [5.519, 9.126, 24.672], [7.174, 7.41, 19.109], [0.857, 9.202, 17.087], [8.372, 3.878, 22.669], [4.53, 0.052, 18.757], [6.959, 5.626, 23.15], [1.708, 2.13, 23.147], [4.508, 2.06, 20.419], [7.237, 5.616, 20.995], [2.016, 0.298, 19.05], [1.709, 9.128, 23.144], [5.577, 2.065, 18.606], [0.27, 2.126, 24.673], [3.385, 0.345, 20.58], [2.035, 3.361, 14.976], [3.078, 9.131, 24.619], [3.076, 5.632, 24.62], [4.372, 0.376, 24.249], [8.578, 3.828, 20.601], [4.758, 4.015, 18.858], [3.361, 3.861, 20.447], [1.958, 9.236, 21.094], [9.74, 5.465, 20.404], [2.079, 5.61, 20.923], [5.981, 9.117, 19.339], [3.122, 7.378, 22.662], [9.833, 0.312, 18.724], [5.517, 5.626, 24.672], [9.128, 6.073, 13.981], [8.327, 5.629, 24.626], [4.544, 9.019, 20.744], [6.017, 5.595, 19.285], [0.592, 3.879, 22.86], [7.176, 9.21, 20.991], [0.593, 7.379, 22.859], [0.271, 9.128, 24.672], [9.623, 7.378, 24.252], [7.31, 2.109, 21.08], [9.784, 2.153, 20.445], [3.045, 0.352, 17.097], [2.074, 7.652, 19.244], [0.69, 9.071, 19.454], [4.371, 3.876, 24.25], [8.373, 0.378, 22.667], [1.055, 1.341, 17.106], [8.329, 2.13, 24.627], [8.374, 7.377, 22.668], [0.813, 2.104, 19.085], [1.917, 3.761, 19.005], [6.96, 2.128, 23.152], [3.475, 8.92, 16.821], [2.006, 2.068, 20.936], [9.68, 9.167, 20.769], [3.122, 0.378, 22.663], [5.844, 0.378, 22.86], [9.625, 0.377, 24.25], [0.594, 0.378, 22.856], [1.708, 5.63, 23.146], [3.392, 7.314, 20.634], [5.519, 2.127, 24.676], [6.96, 9.128, 23.149], [8.426, 0.452, 20.523], [5.846, 7.377, 22.859], [9.622, 3.877, 24.253], [8.328, 9.13, 24.625], [8.705, 7.277, 20.468], [3.12, 3.878, 22.665], [0.27, 5.628, 24.674], [4.708, 7.246, 18.446], [3.174, 0.929, 14.982], [7.015, 0.382, 19.028], [6.949, 1.551, 11.649], [9.62, 8.568, 14.138], [9.202, 0.036, 13.352], [4.468, 6.769, 15.684], [4.395, 3.652, 13.632], [9.8, 3.566, 18.18], [8.71, 9.239, 16.843], [9.836, 0.503, 15.206], [7.289, 3.928, 19.048], [4.907, 8.098, 13.306], [8.604, 1.769, 13.346], [7.153, 2.472, 17.038], [8.508, 7.292, 15.817], [3.048, 2.429, 14.03], [10.09, 10.37, 16.866], [4.289, 1.89, 17.163], [1.043, 5.807, 18.859], [8.88, 3.939, 13.335], [7.766, 5.512, 17.021], [9.065, 3.704, 15.505], [8.341, 3.79, 17.1], [10.027, 7.479, 18.872], [7.746, 10.142, 12.441]]}, "structure_after_r2SCAN": {"cell_angstrom": [10.5, 10.5, 30.0], "elements": "O O O O O O O O O Si O O Si Si O Si Si Si O O O O O O O Si O O O O O Si O O O O O O O O O O Si Si Si O Si O O O Si O O O Si Si O O Si Si Si O Si O Si Si O O Si O Si Si O Hf O O O O O O O Hf Hf O O O Hf Hf O Hf O O O Hf Hf O Hf O O O Hf O O O O O O Hf O O O O Hf O O Hf O Hf Hf O O O O Hf O Hf O O O O O Hf O Hf Hf O Hf Hf O Hf O Hf O O O O O Tm O Mo O O O O O O O O O Tm Mo Mo O Tm Tm O O Mo O O", "tags": "10010001001010111010110111011000110111100011001000000010111011111011000022212112122111212112221111111212121121222111112212211211122222122122212211111111111111111111111111", "positions_angstrom": [[4.322, 3.0, 9.093], [7.977, 2.748, 6.951], [0.426, 9.484, 7.533], [5.64, 10.38, 10.608], [2.584, 2.646, 5.823], [4.185, 0.449, 6.284], [9.515, 9.741, 5.346], [1.714, 5.974, 9.974], [2.039, 4.202, 7.849], [7.746, 1.691, 8.146], [2.076, 4.682, 12.136], [6.371, 1.012, 7.689], [2.93, 2.066, 9.237], [0.568, 9.525, 5.906], [7.114, 3.586, 12.378], [5.089, 4.447, 9.454], [4.106, 8.193, 12.018], [9.56, 9.828, 8.321], [7.056, 8.328, 9.843], [1.297, 8.131, 5.409], [8.685, 6.307, 10.043], [3.288, 0.841, 10.207], [8.597, 4.931, 5.709], [2.161, 2.212, 12.534], [7.527, 2.105, 9.686], [5.976, 7.116, 14.231], [0.085, 3.268, 6.321], [8.547, 7.725, 11.974], [4.588, 8.039, 10.466], [8.351, 9.051, 7.565], [9.152, 0.88, 8.151], [5.559, 10.349, 6.942], [2.772, 6.348, 16.71], [4.913, 1.558, 12.306], [2.138, 6.81, 7.585], [1.821, 2.933, 10.055], [9.553, 9.008, 9.758], [6.375, 5.792, 13.329], [0.481, 6.905, 12.061], [9.245, 4.48, 8.293], [2.243, 1.184, 7.975], [7.773, 6.522, 7.66], [4.26, 0.421, 11.391], [9.754, 7.398, 12.983], [9.147, 3.828, 6.785], [1.614, 5.299, 5.526], [5.781, 4.483, 12.566], [8.038, 7.598, 5.324], [1.598, 0.23, 5.573], [6.657, 4.666, 8.92], [1.607, 3.85, 6.331], [4.051, 5.562, 8.843], [10.165, 6.702, 6.689], [6.602, 9.758, 5.802], [4.069, 7.27, 16.604], [1.216, 6.734, 6.25], [3.011, 7.051, 12.204], [7.208, 7.856, 14.93], [5.629, 9.002, 9.692], [2.69, 1.112, 6.406], [8.501, 7.906, 10.374], [3.538, 9.703, 12.169], [1.388, 3.312, 11.561], [10.705, 0.322, 11.731], [1.827, 6.175, 11.574], [8.066, 5.465, 8.841], [5.12, 4.669, 11.085], [10.331, 3.502, 11.753], [8.619, 6.443, 6.287], [5.19, 9.317, 8.174], [2.451, 5.576, 8.597], [8.099, 9.102, 5.953], [6.397, 3.953, 22.299], [4.927, 7.453, 23.687], [3.632, 2.206, 24.062], [5.092, 5.734, 20.221], [6.074, 9.203, 24.112], [7.626, 7.504, 18.385], [1.404, 9.449, 16.558], [8.927, 3.954, 22.109], [5.03, 0.08, 18.206], [7.514, 5.703, 22.59], [2.263, 2.206, 22.587], [5.007, 2.116, 19.861], [7.733, 5.77, 20.419], [2.524, 0.397, 18.511], [2.264, 9.205, 22.584], [6.056, 2.133, 18.053], [0.825, 2.203, 24.113], [3.909, 0.384, 20.041], [2.462, 3.422, 14.966], [3.633, 9.208, 24.059], [3.631, 5.709, 24.061], [4.927, 0.453, 23.689], [9.111, 3.93, 20.044], [5.232, 4.092, 18.312], [3.873, 3.939, 19.913], [2.481, 9.321, 20.506], [10.226, 5.65, 19.875], [2.58, 5.675, 20.377], [6.486, 9.207, 18.801], [3.677, 7.455, 22.102], [10.376, 0.459, 18.332], [6.072, 5.702, 24.112], [9.443, 6.234, 14.065], [8.882, 5.706, 24.066], [5.067, 9.076, 20.214], [6.454, 5.664, 18.773], [1.147, 3.956, 22.3], [7.727, 9.218, 20.404], [1.148, 7.455, 22.299], [0.826, 9.205, 24.112], [10.178, 7.454, 23.692], [7.843, 2.204, 20.516], [10.316, 2.262, 20.104], [3.55, 0.307, 16.64], [2.408, 7.669, 18.742], [1.134, 9.177, 18.843], [4.926, 3.952, 23.69], [8.927, 0.455, 22.108], [1.394, 1.623, 16.697], [8.884, 2.206, 24.067], [8.929, 7.454, 22.108], [1.291, 2.182, 18.719], [2.403, 3.836, 18.514], [7.515, 2.205, 22.592], [3.989, 8.892, 16.341], [2.542, 2.127, 20.429], [10.208, 9.17, 20.216], [3.677, 0.455, 22.103], [6.399, 0.455, 22.3], [10.18, 0.453, 23.691], [1.148, 0.455, 22.296], [2.262, 5.706, 22.586], [3.843, 7.384, 20.049], [6.074, 2.204, 24.117], [7.515, 9.204, 22.589], [8.964, 0.554, 19.97], [6.401, 7.454, 22.299], [10.177, 3.954, 23.694], [8.883, 9.207, 24.065], [9.149, 7.396, 19.864], [3.675, 3.955, 22.106], [0.824, 5.705, 24.114], [5.02, 7.243, 18.069], [3.472, 0.912, 14.654], [7.486, 0.476, 18.536], [7.056, 1.526, 11.602], [9.915, 8.793, 13.836], [9.555, 0.144, 12.936], [4.998, 6.629, 15.426], [4.716, 3.799, 13.59], [10.224, 3.7, 17.939], [9.167, 9.805, 16.354], [10.718, 0.661, 14.549], [7.728, 4.002, 18.574], [5.244, 8.072, 13.144], [8.786, 1.788, 13.216], [7.589, 2.572, 16.541], [8.97, 7.606, 15.884], [3.368, 2.526, 13.889], [10.702, 10.71, 16.253], [4.735, 1.926, 16.651], [1.436, 5.814, 18.318], [9.035, 4.072, 13.21], [8.252, 5.53, 16.544], [9.699, 3.609, 15.227], [8.816, 3.849, 16.724], [10.353, 7.61, 18.1], [8.088, 10.156, 12.074]]}, "notes_on_the_results": {"known_limit": "Where our DFT code holds a lanthanide's 4f shell in the core, it uses pslibrary's PAW files with an added f projector. That projector was set by agreement with VASP, so a repeat in VASP isn't wholly independent. "}, "run_times": ["melt and quench of 2 cells with the learned potential PET-MAD, 64 runs (170 atoms): 2,460 to 6,256 s each on 4 vCPUs (AMD EPYC, Intel Xeon).", "r²SCAN relaxation in our DFT code, 127 runs (170 atoms): 142 to 1,276 s each on 16 vCPUs (AMD EPYC, Intel Xeon).", "HSE06 single point in our DFT code, 4 runs (170 atoms): 620 to 1,234 s each on 16 vCPUs (AMD EPYC, Intel Xeon)."]}